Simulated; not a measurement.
{"formula": "BiNb6Te8", "space_group": "P-3", "property": "electric field gradients and quadrupole couplings", "method": {"name": "r²SCAN", "program": "dft", "known_error": "In our tests on 74 crystals, none a known magnet or with a U, 83 quadrupole couplings lay typically 10% from the measured ones, but small ones can be far off, and in four salts with nearly degenerate d orbitals Fe's Mössbauer splittings were mostly 1.6 to 3 times too large."}, "notes": ["The gradients are for atoms at rest. Vzz is the tensor's principal value of largest size. A coupling is the size of eQVzz/h, for the isotope's tabulated quadrupole moment Q (Stone, IAEA, INDC(NDS)-0833, 2021, and for Bi arXiv:2503.19488). A site's number counts its element's sites in the structure's order. The gradients are calculated with harder PAW data than usual, which can change the gradients at elements other than Bi by about a tenth.", "Spin–orbit coupling is left out, which can move the gradients at and beside Bi and Te. In our tests it moved some heavy elements' by next to nothing, and Bi's in Bi₂Se₃ by over half.", "The gradients are those of the magnetic state, whose order, uneven filling of the orbitals or slight distortion can give a site a gradient or an asymmetry that the structure's symmetry forbids. Where it makes a site's atoms differ, the largest is given. An NQR line leaves out the hyperfine field of that order, which would split it."], "caution": "Some of these results are doubtful; see the notes after them.", "values": {"sites": {"Bi": {"Vzz_1e21_V_per_m2": -28.6, "asymmetry": 0.0, "Vzz_axis": "along c (towards a neighbouring Bi)", "isotope": "209Bi", "quadrupole_coupling_size_MHz": 292, "highest_NQR_line_MHz": 48.6}, "Nb": {"Vzz_1e21_V_per_m2": -2.83, "asymmetry": 0.89, "isotope": "93Nb", "quadrupole_coupling_size_MHz": 21.9, "highest_NQR_line_MHz": 3.41}, "Te1": {"Vzz_1e21_V_per_m2": 2.66, "asymmetry": 0.0}, "Te2": {"Vzz_1e21_V_per_m2": 7.17, "asymmetry": 0.54}}}, "structure": {"cell": {"a": 10.79, "c": 3.647}, "sites": [["Bi", "1a", 0, 0, 0], ["Nb", "6g", 0.1005, 0.487, 0.2495], ["Te", "2d", "1/3", "2/3", 0.7497], ["Te", "6g", 0.0635, 0.7283, 0.249]], "relaxed_in": "r²SCAN", "starting_structure": "a calculated one from the Materials Project"}, "ground_state": {"method": "r²SCAN", "program": "dft", "energy_above_hull_meV_per_atom": 80, "magnetic_order": "antiferromagnetic"}, "notes_on_the_results": {"notes": ["At Bi, a coarser mesh of k-points changes the gradient by 21%.", "By Löwdin's projections, Bi's p orbital along the axis of Vzz holds 1.08 electrons, and the two across it 0.94 each on average. These counts move charge from anions to cations, so they compare only between sites with like neighbours, and to about 0.03 electron. In our tests an imbalance of under 0.2 electron followed the gradient poorly.", "At Nb, Te1 and Te2, a coarser mesh of k-points may change the gradient by up to a quarter, or by 0.04 × 10²¹ V/m² where it is small.", "Where the asymmetry is near 1, Vzz's sign and axis say little.", "The remaining notes are on the crystal's structure and ground state.", "DFT often gives a metal weak moments that the real one lacks, so this one's may not be real.", "Spin–orbit coupling takes the ground state's density of states at the Fermi level from 0.43 to 0.67 per eV per atom. So large a change may come from a sharp peak, and is then unreliable.", "The moments vanish in a run with spin–orbit coupling, so the magnetic order that is given may exist only without it."]}, "run_times": {"this_property": ["r²SCAN single point with electric field gradients, 2 runs (30 atoms, spin-polarised, 800 eV cutoff): 1.9 min (72 k-points) and 16 min (175 k-points) on 16 vCPUs.", "r²SCAN single point (30 atoms, 175 k-points, spin-polarised): 5.4 min on 16 vCPUs (Intel Xeon).", "Together these used 6.3 vCPU-hours."]}}